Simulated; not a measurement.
{"formula": "CuGa0.25B0.75Se2", "space_group": "I-42d", "property": "random alloy", "of": {"alloy": "CuGa1-xBxSe2", "x": 0.75}, "method": {"name": "r²SCAN on a special quasirandom cell of 96 atoms, at 0 K and without the entropy of mixing; the gap is HSE06's without spin–orbit coupling, self-consistent on one k-point, plus what a dense mesh adds in the end members, and with degenerate band edges averaged", "program": "The DFT code, and icet 4.0 for the arrangement", "known_error": "In our tests on seven alloys with a gap and no moments, whose interaction parameters were between 0 and 0.25 eV, those lay 0.03 eV from measured or fitted values on average, usually above."}, "notes": ["The distances are means over each shared site's 4 nearest atoms."], "values": {"band_gap_eV": null, "end_members_gaps_in_this_structure_eV": {"CuGaSe2": 1.35, "CuBSe2": 2.39}, "mixing_energy_meV_per_atom": 22.2, "interaction_parameter_eV_per_shared_site": 0.475, "formation_energy_eV_per_atom": -0.261, "density_g_per_cm3": 5.68, "volume_Å3_per_atom": 18.07, "volume_above_vegards_law_percent": 0.1, "mean_nearest_neighbour_distances_Å": {"Ga–Se": 2.39, "B–Se": 2.1}}, "structure": {"cell": {"a": 5.364, "c": 10.047}, "sites": [["Cu", "4a", 0, 0, 0], [{"Ga": 0.25, "B": 0.75}, "4b", 0, 0, 0.5], ["Se", "8d", 0.2836, 0.25, 0.125]], "relaxed_in": "r²SCAN", "starting_structure": "one between the relaxed CuGaSe2 and CuBSe2, both begun in the structure of CuGaSe2, which is a measured one from the Crystallography Open Database"}, "ground_state": {"method": "r²SCAN", "program": "dft", "energy_above_hull_meV_per_atom": 56}, "notes_on_the_results": {"notes": ["Its gap in HSE06 has no value. Taken as they stand, this cell's levels give 2.48 eV, but that is 0.4 eV above the line between the end members' gaps, and so small a cell probably lacks the clusters that would narrow it.", "Among measured and predicted phases the hull is of Cu2GaSe3 (Cc), Cu3BSe4 (I-42m) and BSe (C2/m), and lies 34 meV per atom below the end members in this structure, from which the mixing energy is taken.", "The structure is the supercell's average, in CuGaSe2's symmetry, and the atoms lie up to 0.34 Å from its sites. A learned potential took the relaxation's first steps, and DFT finished it.", "The formation energy is relative to fcc Cu, α-rhombohedral B, α-Ga and trigonal Se."]}, "run_times": {"this_property": ["r²SCAN single point, 3 runs (8 atoms): from 16 s (75 k-points, spin-polarised) to 24 s (256 k-points) on 4 vCPUs (Intel Xeon), summing to 56 s.", "r²SCAN relaxation (8 atoms, 5×5×5 k-mesh, 5 steps): 35 s on 4 vCPUs (Intel Xeon).", "r²SCAN single point with band energies, 2 runs (8 atoms, 147 k-points): 11 s (bands at 3 k-points) and 34 s (bands at 90 k-points) on 4 vCPUs.", "The learned potential PET-MAD, first guess at the structure, which DFT may not use (8 atoms): 9 s on 4 vCPUs (AMD EPYC).", "r²SCAN single point, 5 runs (8 atoms): from 10 s (96 k-points) to 14 s (288 k-points) on 4 vCPUs, summing to 61 s.", "r²SCAN relaxation, 2 runs (8 atoms, 75 k-points): 10 s (5 steps) and 10 s (6 steps) on 4 vCPUs (Intel Xeon).", "r²SCAN relaxation (96 atoms, 2×2×2 k-mesh, 4 steps): 2.2 min on 16 vCPUs (Intel Xeon).", "r²SCAN single point with band energies, 4 runs (8 atoms): from 7 s (75 k-points, bands at 3 k-points) to 15 s (75 k-points, bands at 61 k-points) on 4 vCPUs (Intel Xeon), summing to 36 s.", "r²SCAN single point with band energies (96 atoms, 1 k-point, bands at 1 k-point): 11 s on 16 vCPUs (AMD EPYC).", "The learned potential PET-MAD, relaxations of the shaken end members, with the choice of their supercell (96 atoms): 48 s on 4 vCPUs (AMD EPYC).", "HSE06 single point with band energies, 4 runs (8 atoms, bands at 3 k-points): from 9 s (75 k-points) to 17 s (12 k-points) on 16 vCPUs, summing to 57 s.", "icet and the learned potential PET-MAD, search for a special quasirandom structure, and its relaxation to start DFT from (96 atoms): 54 s on 4 vCPUs (AMD EPYC).", "r²SCAN+SOC single point with band energies, 2 runs (8 atoms, 12 k-points, bands at 3 k-points): 15 to 20 s each on 4 vCPUs (Intel Xeon).", "HSE06 single point with unfolded bands (96 atoms, 1 k-point, bands at 1 k-point): 11 min on 32 vCPUs (Intel Xeon).", "Together these used 7.2 vCPU-hours.", "Its runs, timed or not, include those on its pure end members."]}}